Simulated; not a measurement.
{"formula": "CrTe2", "space_group": "Cmce", "property": "a calculation that gave no result", "of": {"calculation": "magnetocrystalline anisotropy", "settings": {"functional": "r2SCAN", "self-consistent": false}}, "method": {"name": "magnetocrystalline anisotropy, for the crystal as relaxed in r²SCAN+rVV10", "program": "dft"}, "notes": ["The remaining notes are on the crystal's structure and ground state.", "r²SCAN+rVV10 can give a metal moments that are too large, or that the real one lacks, and can choose the wrong order.", "r²SCAN's large moments on Cr made several metals' volumes over 5% too large in our tests."], "caution": "The crystal's structure or ground state is in some doubt; see the notes after the results.", "structure": {"cell": {"a": 3.831, "b": 6.601, "c": 12.615}, "sites": [["Cr", "4a", 0, 0, 0], ["Te", "8f", 0, 0.1663, 0.3769]], "relaxed_in": "r²SCAN+rVV10", "starting_structure": "a calculated one from the Alexandria database"}, "ground_state": {"method": "r²SCAN+rVV10", "program": "dft", "energy_above_hull_meV_per_atom": 33, "magnetic_order": "ferromagnetic", "kind_of_order_is_decided_in_this_method": false}, "notes_on_the_results": {"notes": ["The anisotropy is not settled, since the spins' response to spin–orbit coupling comes out unstable. An unstable response may be the method's fault, or the calculated collinear order may be no minimum.", "The remaining notes are on the crystal's structure and ground state.", "Another structure of this formula, one from the Materials Project in space group P-3m1, lies 15 meV per atom below the crystal.", "The magnetic order is undecided, since the lowest states are too close to rank with confidence."]}, "run_times": {"this_calculation": ["r²SCAN single point with force-theorem magnetic anisotropy, stopped by an error, 3 runs (6 atoms, 300 k-points, spin-polarised): 31 to 53 s each on 16 vCPUs (AMD EPYC), summing to 1.9 min."]}}